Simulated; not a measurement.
{"formula": "MnP3O9", "space_group": "P2_12_12_1", "property": "relaxed structure and formation energy", "method": {"name": "r²SCAN+U (U = 1.7 eV on Mn)", "program": "dft", "known_error": "On oxides and halides with a U in our tests, it missed measured formation enthalpies by 0.03 eV per atom and volumes by 1% on average. Its competing phases and elements may have used any of our builds. Put on one zero, their energies agreed within 0.13 meV per atom in nine of ten, but about one magnetic run in fifty ended in another state."}, "notes": ["A learned potential took the relaxation's first steps, and DFT finished it. No distortion of lower symmetry was looked for, except any that an order of spins or orbitals brings, so the crystal may be unstable against one.", "The hull is built from a list of measured and predicted phases of these elements, in the same method. Most of those were relaxed by a learned potential and then loosely by DFT, which in a few left the potential's cell as it was.", "The energies of the metals with a U, and of O₂, F₂ and Cl₂, each have a shift that is fitted to measured formation enthalpies.", "A label such as P1 counts that element's sites, in the structure's order.", "The formation energy is relative to Mn's fitted energy, black P (measured enthalpies usually start from red P or else from white P, which lies higher) and O₂'s fitted energy.", "In our tests on oxides, the gap in r²SCAN with a U missed measured ones by 0.5 eV on average, and was about as often too wide as too narrow.", "r²SCAN+U can choose the wrong magnetic order, or give one to a crystal that really has none."], "caution": "Some of these results are doubtful; see the notes after them.", "values": {"formation_energy_eV_per_atom": -2.338, "energy_above_hull_meV_per_atom": 9, "band_gap_eV": 1.96, "gap_is_direct": false, "least_direct_gap_eV": 1.98, "density_g_per_cm3": 3.17, "volume_Å3_per_atom": 11.77, "magnetic_order": "antiferromagnetic", "kind_of_order_is_decided_in_this_method": true, "net_moment_μB_per_formula_unit": 0.0, "dimensions_of_bonding": 3, "is_polar": false, "nearest_neighbours_Å": {"P–O": 1.47, "Mn–O": 1.9}, "neighbours": {"Mn": "6 O at 1.90 to 2.25 Å [MnO₆ octahedron, uneven bonds, angles 86 to 99°]", "P1, P2 and P3": "4 O at 1.47 to 1.61 Å", "O1, O6 and O9": "2 P at 1.58 to 1.61 Å (129 to 138° apart)", "O2, O3 and O4": "1 P at 1.47 to 1.50 Å and 1 Mn at 1.93 to 2.15 Å (P–O–Mn 130 to 135°)", "O5 and O8": "1 P at 1.50 to 1.51 Å and 1 Mn at 1.90 to 1.91 Å (P–O–Mn 133 to 137°)", "O7": "1 P at 1.47 Å and 1 Mn at 2.25 Å (P–O–Mn 169°)"}, "lowest_mixture_of_other_formulas": [{"formula": "Mn2P5O16", "space_group": "P2/c", "share_of_atoms": 0.59, "formation_energy_eV_per_atom": -2.291, "structure_is_from": "the Materials Project"}, {"formula": "MnP4O11", "space_group": "P2_1/c", "share_of_atoms": 0.41, "formation_energy_eV_per_atom": -2.353, "structure_is_from": "the Materials Project"}], "energy_above_that_mixture_meV_per_atom": -22}, "measured": ["Measured on MnP3O9 (Pccn): volume 12.66 Å³/atom (diffraction)."], "structure": {"cell": {"a": 8.285, "b": 8.324, "c": 8.873}, "sites": [["Mn", "4a", 0.1399, 0.1359, 0.3543], ["P", "4a", 0.0322, 0.6803, 0.8056], ["P", "4a", 0.1738, 0.5058, 0.3042], ["P", "4a", 0.2051, 0.1995, 0.9449], ["O", "4a", 0.0432, 0.2325, 0.8513], ["O", "4a", 0.0923, 0.1172, 0.5917], ["O", "4a", 0.0902, 0.5892, 0.177], ["O", "4a", 0.0936, 0.3618, 0.3723], ["O", "4a", 0.1341, 0.8178, 0.8624], ["O", "4a", 0.1508, 0.5406, 0.7469], ["O", "4a", 0.1614, 0.1675, 0.1027], ["O", "4a", 0.1873, 0.912, 0.3572], ["O", "4a", 0.2104, 0.6272, 0.4374]], "relaxed_in": "r²SCAN+U (U = 1.7 eV on Mn)", "before_relaxation": {"source": "a calculated one from the Materials Project", "space_group": "P2_12_12_1", "cell": {"a": 8.389, "b": 8.407, "c": 9.067}, "sites": [["Mn", "4a", 0.139, 0.1398, 0.3541], ["P", "4a", 0.034, 0.6766, 0.8052], ["P", "4a", 0.1742, 0.5101, 0.304], ["P", "4a", 0.2045, 0.1944, 0.943], ["O", "4a", 0.0436, 0.2259, 0.849], ["O", "4a", 0.0876, 0.1178, 0.5891], ["O", "4a", 0.0894, 0.593, 0.1791], ["O", "4a", 0.0952, 0.3655, 0.3714], ["O", "4a", 0.1373, 0.8148, 0.8571], ["O", "4a", 0.1511, 0.5359, 0.7465], ["O", "4a", 0.1604, 0.1643, 0.0985], ["O", "4a", 0.1872, 0.9171, 0.3573], ["O", "4a", 0.2115, 0.6319, 0.4347]]}}, "notes_on_the_results": {"notes": ["The lowest orders that were compared lie within 1 meV per magnetic atom of each other, so in this method the crystal would order only below about 10 K, if at all, unless other pairs of spins couple more strongly.", "Through its 6 O, Mn shares corners with 6 P. Through its 4 O, each P shares corners with 2 Mn and 2 P (P–O–P 129 to 138°).", "The crystal lies 9 meV per atom above another structure of this formula, one from the Materials Project in space group Pccn. That structure has a formation energy of −2.347 eV per atom and 12.9 Å³ per atom, and is listed with 52 atoms in its primitive cell. On its own mesh of k-points, that structure's gap is 1.5 eV in r²SCAN+U (a full calculation may find another magnetic order, and a gap that differs by about 1 eV). The Materials Project or the COD lists a sample in that space group.", "Occupations of the d shells' natural orbitals, out of 1 for each spin, with U = 1.7 eV on Mn: Mn, majority 1.00, 0.99 × 3, 0.39 and minority 0.22, 0.12, 0.08, 0.06 × 2.", "The electrons with a U may settle in several states, and this is the lowest that a search found in this cell.", "The band gap is indirect, from the zone-boundary point k = (0, 0.5, 0.5) to the zone-boundary point k = (0.5, 0, 0). The least direct gap lies at the zone-boundary point k = (0, 0, 0.5). Here k is in the reciprocal axes of the conventional cell."]}, "run_times": {"relaxation_and_ground_state": ["The learned potential PET-OMat, first guess at the structure, which DFT may not use (52 atoms): 15 s on 4 vCPUs (AMD EPYC).", "r²SCAN+U single point, 18 runs (spin-polarised): from 20 s (104 atoms, 8 k-points, light settings) to 2.7 min (52 atoms, 72 k-points) on 16 vCPUs, summing to 15 min.", "r²SCAN+U search for the lowest filling of the orbitals, 2 runs (52 atoms, 4 k-points, spin-polarised, light settings): 58 s to 2.3 min each on 4 vCPUs (Intel Xeon).", "r²SCAN+U relaxation (52 atoms, 3×3×3 k-mesh, spin-polarised, 7 steps): 1.7 min on 16 vCPUs (Intel Xeon).", "r²SCAN+U single point with band energies, 2 runs (52 atoms, 72 k-points, spin-polarised): 2.5 min (bands at 54 k-points) and 2.6 min (bands at 45 k-points) on 16 vCPUs (Intel Xeon).", "Together these used 6.0 vCPU-hours."]}}